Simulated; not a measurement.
{"formula": "Ca4Al6WO16", "space_group": "I-43m", "property": "the elastic constants, and the bulk, shear and Young's moduli", "method": {"name": "small strains, starting from the crystal as relaxed in MS2", "program": "VASP 6.6.1", "run_in": "MS2", "as_run": ["VASP strained the relaxed crystal, in MS2."], "in_general": "The cell is strained slightly along each independent direction, its atoms are relaxed, and the elastic constants are read from the stresses, in the ground state's own method and magnetic order. The moduli are Hill's means for a dense polycrystal at 0 K. They say how a perfect crystal gives at first, and nothing of when it yields or breaks. Our DFT code, VASP or ABINIT gives the forces and stresses, and our own scripts fit the constants to them. Outside our DFT code they also relax the atoms, and they correct VASP's stress for its cutoff."}, "notes": ["VASP strained the relaxed crystal, in MS2."], "caution": "Some of these results are doubtful; see the notes after them.", "structure": {"cell": {"a": 9.364}, "sites": [["Ca", "8c", 0.2498, 0.2498, 0.2498], ["Al", "12d", 0.25, 0.5, 0], ["W", "2a", 0, 0, 0], ["O", "8c", 0.1095, 0.1095, 0.1095], ["O", "24g", 0.1544, 0.1544, 0.5416]], "relaxed_in": "MS2", "starting_structure": "a calculated one from the Materials Project"}, "values": {"bulk_modulus_in_GPa": null, "shear_modulus_in_GPa": null, "Young's_modulus_in_GPa": null}, "notes_on_the_results": {"notes": ["Stiffness: no reliable result. Two cells with opposite strains lie on average 0.05 meV per atom lower than they would if their stress were linear in the strain, so the stresses give no reliable elastic constants. That happens where the atoms are about to shift off their places, and any strain of that kind tips them.", "A linear fit to the stresses all the same gives, in GPa, C₁₁ = 114, C₁₂ = 75.8, C₄₄ = 56.1 (atoms relaxed under strains of about 1%). Hill's mean of those gives a bulk modulus of 88.4 GPa and a shear modulus of 36.4 GPa. These numbers may be far off, and don't count as results."]}, "run_times": {"this_calculation": ["The learned potential PET-OMat, finite-difference Hessian to precondition DFT's relaxation, 3 runs (27 atoms): 11 to 14 s each on 4 vCPUs (AMD EPYC), summing to 38 s.", "VASP, MS2 relaxation in a fixed cell for the elastic constants, 3 runs (27 atoms, 4×4×4 k-mesh): from 14 min (6 steps) to 20 min (4 steps) on 16 vCPUs, summing to 53 min.", "Together these used 14 vCPU-hours."]}}